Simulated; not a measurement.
{"formula": "La2Pt4Sn3Sb", "space_group": "P-4m2", "property": "electric field gradients and quadrupole couplings", "method": {"name": "r²SCAN", "program": "dft", "known_error": "These runs use's own PAW data, which differ from the ground state's."}, "notes": ["The gradients are for atoms at rest. Vzz is the tensor's principal value of largest size. A coupling is the size of eQVzz/h, for the isotope's tabulated quadrupole moment Q (Stone, IAEA, INDC(NDS)-0833, 2021). A site's number counts its element's sites in the structure's order.", "Spin–orbit coupling is left out, which can move the gradients at and beside Pt, Sn and Sb. In our tests it moved some heavy elements' by next to nothing, and Bi's in Bi₂Se₃ by over half."], "caution": "Some of these results are doubtful; see the notes after them.", "structure": {"cell": {"a": 4.686, "c": 10.424}, "sites": [["La", "2g", 0, 0.5, 0.2405], ["Pt", "1a", 0, 0, 0], ["Pt", "1b", 0.5, 0.5, 0], ["Pt", "2g", 0, 0.5, 0.6236], ["Sn", "1c", 0.5, 0.5, 0.5], ["Sn", "2g", 0, 0.5, 0.8749], ["Sb", "1d", 0, 0, 0.5]], "relaxed_in": "r²SCAN", "starting_structure": "a calculated one from the Alexandria database"}, "values": {"sites": {"La": {"Vzz_1e21_V_per_m2": -2.25, "asymmetry": 0.97, "isotope": "139La", "quadrupole_coupling_size_MHz": 11.2, "highest_NQR_line_MHz": 2.16}, "Pt1": {"Vzz_1e21_V_per_m2": -4.51, "asymmetry": 0.0, "Vzz_axis": "along c"}, "Pt2": {"Vzz_1e21_V_per_m2": -4.48, "asymmetry": 0.0, "Vzz_axis": "along c"}, "Pt3": {"Vzz_1e21_V_per_m2": 4.92, "asymmetry": 0.15, "Vzz_axis": "at right angles to c"}, "Sn1": {"Vzz_1e21_V_per_m2": -12.9, "asymmetry": 0.0}, "Sn2": {"Vzz_1e21_V_per_m2": -1.28, "asymmetry": 0.69}, "Sb": {"Vzz_1e21_V_per_m2": -12.2, "asymmetry": 0.0, "isotope": "121Sb", "quadrupole_coupling_size_MHz": 160, "highest_NQR_line_MHz": 48.1}}}, "ground_state": {"method": "r²SCAN", "program": "dft", "energy_above_hull_meV_per_atom": 57, "magnetic_order": "none"}, "notes_on_the_results": {"notes": ["At Pt3, a coarser mesh of k-points changes the gradient by 8%.", "By Löwdin's projections in the DFT code, Pt1's d orbitals hold 9.10 electrons, and dxy + dx²−y² − (dxz + dyz)/2 − dz² is +0.02, with z along the axis of Vzz; Pt2's d orbitals hold 9.11 electrons, and dxy + dx²−y² − (dxz + dyz)/2 − dz² is +0.01, with z along the axis of Vzz; Pt3's d orbitals hold 9.06 electrons, and dxy + dx²−y² − (dxz + dyz)/2 − dz² is +0.04, with z along the axis of Vzz. These counts move charge from anions to cations, so they compare only between sites with like neighbours, and to about 0.03 electron. A positive imbalance makes Vzz more positive, but uneven p orbitals, which aren't counted, often outweigh it.", "The gradient at Pt1, Pt2 and Pt3 is what is left of large parts that cancel.", "At La, Sn1, Sn2 and Sb, a coarser mesh of k-points may change the gradient by up to a quarter, or by 0.04 × 10²¹ V/m² where it is small.", "We haven't compared a gradient at Pt1, Pt2 and Pt3 with measurement, so the known error doesn't cover it.", "Where the asymmetry is near 1, Vzz's sign and axis say little."]}, "run_times": {"this_property": ["r²SCAN single point with electric field gradients (10 atoms, 1,690 k-points): 1.7 min on 4 vCPUs (Intel Xeon).", "r²SCAN single point with electric field gradients on a coarser k-mesh as a check (10 atoms, 784 k-points): 2.4 min on 4 vCPUs (Intel Xeon).", "r²SCAN single point (10 atoms, 384 k-points): 54 s on 4 vCPUs (Intel Xeon).", "Together these used 20 vCPU-minutes."]}}